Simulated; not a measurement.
{"formula": "Fe4GaAl5", "space_group": "Pmmm", "property": "magnetic ground state among collinear orders", "method": {"name": "r²SCAN", "program": "dft", "known_error": "On metals of V to Ni other than oxides and halides in our tests, it told rightly whether a magnet has a net moment or is an antiferromagnet in 82 of 96, made strong magnets' net moments 14% too large on average, and gave moments to 13 of 22 that have no magnetic order. Its competing phases and elements may have used any of our builds. Put on one zero, their energies agreed within 0.13 meV per atom in nine of ten, but about one magnetic run in fifty ended in another state."}, "notes": ["The moments are spins alone, and a site's is that within a sphere whose radius is about 0.4 of its atom's shortest bond.", "A label such as Fe1 counts that element's sites, in the structure's order.", "r²SCAN puts the magnetic metals Cr, Fe and Co too low in energy beside many of their compounds, so one that has been made can seem unstable, most of all where that element is among its competing phases.", "Plain r²SCAN's moments in the antiferromagnetic metals that we tested were about right where the measured ones are large, but 1 to 2 μB too high where those are about 2 μB or less. Plain r²SCAN also gives moments, small or large, to many metals that have no magnetic order."], "caution": "Some of these results are doubtful; see the notes after them.", "structure": {"cell": {"a": 2.958, "b": 3.186, "c": 13.724}, "sites": [["Fe", "2q", 0, 0, 0.2011], ["Fe", "2q", 0, 0, 0.4086], ["Ga", "1a", 0, 0, 0], ["Al", "1h", 0.5, 0.5, 0.5], ["Al", "2t", 0.5, 0.5, 0.1137], ["Al", "2t", 0.5, 0.5, 0.3029]], "relaxed_in": "r²SCAN", "starting_structure": "a calculated one from the Alexandria database"}, "values": {"magnetic_order": "antiferromagnetic", "kind_of_order_is_decided_in_this_method": true, "net_moment_μB_per_formula_unit": 0.0, "site_moments_μB": {"Fe1": [1.57, -1.57], "Fe2": [2.27, -2.27], "Ga": [0.04, -0.04]}, "list_of_orders": [{"order": "the ground state's order (spins opposed in none of the Fe2–Fe2 pairs at 2.51 Å, all of the Fe1–Fe2 pairs at 2.85 Å, half of the Fe1–Fe1 pairs at 3.07 Å and none at 5.52 Å)", "energy_meV_per_magnetic_atom": -101}, {"order": "spins opposed in none of the Fe2–Fe2 pairs at 2.51 Å, all of the Fe1–Fe2 pairs at 2.85 Å, half of the Fe1–Fe1 pairs at 3.07 Å and all at 5.52 Å", "energy_meV_per_magnetic_atom": -97}, {"order": "spins opposed in none of the Fe2–Fe2 pairs at 2.51 Å, all of the Fe1–Fe2 pairs at 2.85 Å, all of the Fe1–Fe1 pairs at 3.07 Å and none at 5.52 Å", "energy_meV_per_magnetic_atom": -62}, {"order": "parallel spins", "energy_meV_per_magnetic_atom": 0}, {"order": "spins opposed in all of the Fe2–Fe2 pairs at 2.51 Å, none of the Fe1–Fe2 pairs at 2.85 Å, none of the Fe1–Fe1 pairs at 3.07 Å and all at 5.52 Å", "energy_meV_per_magnetic_atom": 41}]}, "ground_state": {"method": "r²SCAN", "program": "dft", "energy_above_hull_meV_per_atom": 91}, "notes_on_the_results": {"notes": ["By their coarse meshes of k-points, the list's energies can be several meV off.", "The crystal's relaxation began in space group P4/mmm with 10 atoms in the primitive cell, and didn't keep that symmetry.", "Spins are parallel out to 2.51 Å, and opposed in all of the Fe1–Fe2 pairs at 2.85 Å and in all of the Fe1–Fe1 pairs at 2.96 Å.", "This is the lowest state found from 41 collinear starts. The list's distances and energies, per Fe, are from rougher runs with fewer k-points, on one structure from earlier in the search, far from the final one. With the two compared states relaxed and with the full k-points, this state lies 86 meV per Fe below the state whose large Fe spins are parallel. The list leaves out further states, from −22 up."]}}